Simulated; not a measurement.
{"formula": "MgSnTeO6", "space_group": "P321", "property": "relaxed structure and formation energy", "method": {"name": "r²SCAN", "program": "our DFT code", "known_error": "On oxides and halides in our tests, it missed measured formation enthalpies by 0.07 eV per atom and volumes by 1% on average. Its competing phases and elements may have used any of our builds. Put on one zero, their energies agreed within 0.13 meV per atom in nine of ten, but about one magnetic run in fifty ended in another state."}, "notes": ["A learned potential took the relaxation's first steps, and DFT finished it. No distortion of lower symmetry was looked for, except any that an order of spins or orbitals brings, so the crystal may be unstable against one.", "The values with spin–orbit coupling rest on a further run, with no atom moved. All the others leave it out. In our tests on six compounds, our DFT code and VASP differed by 0.01 eV per atom on average in the coupling's effect on the formation energy.", "The hull is built from a list of measured and predicted phases of these elements, in the same method. Most of those were relaxed by a learned potential and then loosely by DFT, which in a few left the potential's cell as it was.", "A label such as Te1 counts that element's sites, in the structure's order.", "Our list of phases has no other structure of this formula, so none was compared.", "The gap in r²SCAN is typically 20 to 30% too narrow, by our tests."], "structure": {"cell": {"a": 8.748, "c": 4.696}, "sites": [["Mg", "3e", 0.3669, 0, 0], ["Sn", "3f", 0.6979, 0, 0.5], ["Te", "1a", 0, 0, 0], ["Te", "2d", "1/3", "2/3", 0.4879], ["O", "6g", 0.0937, 0.2105, 0.2246], ["O", "6g", 0.1227, 0.5845, 0.2639], ["O", "6g", 0.2211, 0.454, 0.7173]], "relaxed_in": "r²SCAN", "before_relaxation": {"source": "a guess, made by putting other elements into another crystal's structure, and relaxing or resizing it with learned potentials", "space_group": "P321", "cell": {"a": 8.755, "c": 4.71}, "sites": [["Mg", "3e", 0.3674, 0, 0], ["Sn", "3f", 0.6987, 0, 0.5], ["Te", "1a", 0, 0, 0], ["Te", "2d", "1/3", "2/3", 0.487], ["O", "6g", 0.0931, 0.2111, 0.2256], ["O", "6g", 0.1215, 0.5843, 0.2633], ["O", "6g", 0.2202, 0.453, 0.7166]]}}, "values": {"formation_energy_eV_per_atom": -1.827, "energy_above_hull_meV_per_atom": 0, "cohesive_energy_eV_per_atom": 4.53, "band_gap_eV": 2.94, "gap_is_direct": false, "least_direct_gap_eV": 3.07, "density_g_per_cm3": 5.87, "volume_Å3_per_atom": 11.53, "magnetic_order": "none", "formation_energy_with_spin_orbit_eV_per_atom": -1.817, "band_gap_with_spin_orbit_eV": 2.94, "least_direct_gap_with_spin_orbit_eV": 3.07, "dimensions_of_bonding": 3, "is_polar": false, "nearest_neighbours_Å": {"Te–O": 1.91, "Sn–O": 2.04, "Mg–O": 2.07}, "neighbours": {"Mg": "6 O (2 at 2.07, 2 at 2.15 and 2 at 2.19 Å) [MgO₆ octahedron, angles 71 to 97°]", "Sn": "6 O (2 at 2.04, 2 at 2.06 and 2 at 2.10 Å) [SnO₆ octahedron, angles 77 to 100°]", "Te1 and Te2": "6 O at 1.91 to 1.94 Å [TeO₆ octahedron, angles 83 to 93°]", "O1, O2 and O3": "1 Te at 1.91 to 1.94 Å, 1 Sn at 2.04 to 2.10 Å and 1 Mg at 2.07 to 2.19 Å"}, "shortest_distances_of_other_pairs_Å": {"Mg–Sn": 3.73}, "lowest_mixture_of_other_formulas": [{"formula": "MgTeO4", "space_group": "P2/c", "share_of_atoms": 0.667, "formation_energy_eV_per_atom": -1.775, "structure_is_from": "the Materials Project"}, {"formula": "SnO2", "space_group": "P4_2/mnm", "share_of_atoms": 0.333, "formation_energy_eV_per_atom": -1.869, "structure_is_from": "the Materials Project"}], "energy_above_that_mixture_meV_per_atom": -21}, "notes_on_the_results": {"notes": ["Through its 6 O, Mg shares an edge with 1 Te, and corners with 6 Sn and 4 Te. Through its 6 O, Sn shares edges with 2 Te, and corners with 6 Mg and 2 Te. Through its 6 O, Te1 shares edges with 3 Mg, and corners with 6 Sn. Through its 6 O, Te2 shares edges with 3 Sn, and corners with 6 Mg.", "The formation energy is relative to hcp Mg, grey Sn, trigonal Te and O₂ molecules.", "The relaxed crystal is itself among the listed phases, one built by analogy with a form of MnSnTeO₆.", "No moments survive from a start with parallel spins.", "The band gap is indirect, from a point near k = (0.04, 0.37, 0.33) to Γ. The least direct gap lies at Γ. Here k is in the reciprocal axes of the conventional cell."]}, "run_times": {"relaxation_and_ground_state": ["The learned potential PET-MAD, first guess at the structure, which DFT may not use (27 atoms): 18 s on 4 vCPUs (AMD EPYC).", "Our DFT code, r²SCAN single point, 2 runs (27 atoms, 36 k-points): 18 s and 39 s (spin-polarised) on 4 vCPUs (AMD EPYC).", "Our DFT code, r²SCAN single point (27 atoms, 180 k-points): 16 s on 16 vCPUs (AMD EPYC).", "Our DFT code, r²SCAN relaxation (27 atoms, 36 k-points, 5 steps): 13 s on 16 vCPUs (AMD EPYC).", "Our DFT code, r²SCAN single point with band energies (27 atoms, 36 k-points, bands at 55 k-points): 16 s on 16 vCPUs (AMD EPYC).", "Our DFT code, r²SCAN single point with band energies (27 atoms, 36 k-points, bands at 15 k-points): 32 s on 4 vCPUs (AMD EPYC).", "Our DFT code, r²SCAN+SOC single point with band energies (27 atoms, 36 k-points, bands at 11 k-points): 28 s on 16 vCPUs (AMD EPYC).", "Together these used 27 vCPU-minutes."]}}